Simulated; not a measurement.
{"formula": "CuHg2AlSe4", "space_group": "I-4", "property": "point defect", "of": {"defect": "Al on Cu's site"}, "method": {"name": "r²SCAN+rVV10 supercell at one k-point, searched from several starting structures in PBEsol, corrected for its size, and set against HSE06's band edges", "program": "VASP 6.6.1, with our DFT code for the band edges and the permittivity, and pydefect 0.10.1 for the correction", "known_error": "This sort of defect wasn't checked systematically, but donors' levels deeper than 0.1 eV were 0.4 eV from measured ones on average, and anion vacancies' 0.6 eV; formation energies were 0.5 eV off for Schottky and Frenkel pairs, nearly all in halides, and a like calculation of neutral oxygen vacancies was 0.8 eV off."}, "notes": ["The remaining notes are on the crystal's structure and ground state.", "r²SCAN+rVV10 puts Cu's and Ag's filled d levels too high, so such a compound's gap is typically 0.6 to 1.1 eV too narrow, and can close."], "caution": "Some of these results are doubtful; see the notes after them.", "values": {"host_band_gap_eV": 0.87, "stable_charges": [2, 1, 0], "further_charges_may_be_stable": true, "transition_levels": [{"charges": "+2/+1", "above_valence_band_eV": 0.86, "below_conduction_band_eV": 0.01, "kind": "shallow donor"}, {"charges": "+1/0", "above_valence_band_eV": 0.87, "below_conduction_band_eV": 0.0, "kind": "shallow donor"}], "formation_energy_with_fermi_level_at_valence_band_top_eV": {"+2": -0.76, "+1": 0.1, "0": 0.97}, "formation_energy_with_fermi_level_in_mid_gap_eV": 0.12, "growth_for_these_energies": {"favours_the_defect": "most", "chemical_potentials_from_elements_at_0_K_eV": {"Al": -1.83, "Cu": -0.1}, "in_equilibrium_with": ["the phases into which the crystal would decompose, in its place", "elemental Hg", "solid HgSe from the Materials Project", "solid CuAlSe₂ from the Materials Project", "solid HgAl₂Se₄ from the Materials Project"]}, "opposite_growth": {"chemical_potentials_from_elements_at_0_K_eV": {"Al": -2.3, "Cu": -0.13}, "in_equilibrium_with": ["the phases into which the crystal would decompose, in its place", "solid CuAlSe₂ from the Materials Project", "solid Cu₂AlSe₃ from OQMD"], "adds_to_formation_energy_eV": 0.44}}, "structure": {"cell": {"a": 5.887, "c": 11.466}, "sites": [["Cu", "2a", 0, 0, 0], ["Hg", "2b", 0, 0, 0.5], ["Hg", "2c", 0, 0.5, 0.25], ["Al", "2d", 0, 0.5, 0.75], ["Se", "8g", 0.21, 0.2506, 0.8758]], "relaxed_in": "r²SCAN+rVV10", "starting_structure": "a calculated one from the Alexandria database"}, "ground_state": {"method": "r²SCAN+rVV10", "program": "our DFT code", "energy_above_hull_meV_per_atom": 7, "magnetic_order": "none"}, "notes_on_the_results": {"notes": ["Charges from +2 to 0 were calculated, in a supercell of 48 atoms whose images lie 10.9 Å apart. There, at one mean-value k-point, away from Γ, VASP relaxed ten defect structures with PBEsol, and then, with r²SCAN+rVV10, the best at each charge that the defect held. A relaxation stops, often at its first step in the second functional, once it is predicted to gain under 4 meV more in the first or 8 meV in the second, and that gain is counted. One that runs out of steps may have up to 50 meV left. The size correction (after Kumagai and Oba) uses a static permittivity of 16.1 to 18.8 by axis, from our DFT code's perturbation theory with r²SCAN. That functional gives this crystal a direct gap of only 0.18 eV, so the permittivity is a rough one, from a coarse k-mesh that avoids the points of high symmetry.", "Aligned by the mean electrostatic potential, HSE06's valence-band top lies 0.49 eV below r²SCAN+rVV10's, and its conduction-band bottom 0.23 eV above r²SCAN+rVV10's, whose gap is 0.16 eV with the supercell's settings. These values leave out spin–orbit coupling, which narrows the ground state's gap by 0.05 eV. Unless it is said below, a deep level stays put while those edges move, so its depth changes by that edge's shift.", "The level (+2/+1) is shallow: no deeper state of its electron was found by a search that began in PBEsol, and a hydrogen-like model with a calculated band mass of 0.075 free-electron masses binds it by roughly 0.014 eV. The level (+1/0) is shallow: no deeper state of its electron was found by a search that began in PBEsol, and a hydrogen-like model with a calculated band mass of 0.075 free-electron masses binds it by under 0.01 eV.", "At a charge of +2, it has 4 Se at 2.40 Å, where Cu had 4 Se at 2.39 Å.", "These energies put the crystal 7 meV per atom above its competing phases of other formulas, which is within the functional's error, so it is taken as level with them, which narrows the chemical potentials' range or fixes them.", "No run was made at a negative charge, since the search stops where PBEsol shows no level of the defect's own for more electrons, so such a state isn't ruled out.", "With the Fermi level less than 0.38 eV above the valence-band top its energy is below zero, so it would form until it had pushed the Fermi level back.", "With so narrow a gap in r²SCAN the bands are far from parabolic, so the band mass is rough, and so is a shallow level's depth. Only the nearest neighbours are listed, so longer bonds may be left out."]}, "run_times": {"this_property": ["Our DFT code, r²SCAN single point, 2 runs (8 atoms): 8 s (4×4×4 k-mesh) and 17 s (200 k-points) on 4 vCPUs (AMD EPYC).", "Our DFT code, r²SCAN single point with band energies, 4 runs (8 atoms): from 13 s (128 k-points, bands at 3 k-points) to 29 s (128 k-points, bands at 97 k-points) on 4 vCPUs (AMD EPYC), summing to 69 s.", "Our DFT code, HSE06 single point with band energies, 2 runs (8 atoms, 75 k-points): 59 s (bands at 1 k-point) and 81 s (bands at 3 k-points) on 16 vCPUs (AMD EPYC).", "Our DFT code, HSE06 single point (8 atoms, 75 k-points): 58 s on 16 vCPUs (AMD EPYC).", "Our DFT code, r²SCAN DFPT permittivity and Born charges with their ground state (8 atoms, 4×4×4 k-mesh): 3.1 min on 16 vCPUs (AMD EPYC).", "Our DFT code, r²SCAN DFPT Γ-point phonons with their ground state (8 atoms, 4×4×4 k-mesh): 12 min on 16 vCPUs (AMD EPYC).", "pydefect, finite-size charge corrections, 6 runs: 2 s each on 4 vCPUs (Intel Xeon), summing to 12 s.", "Its runs, timed or not, include those on the perfect crystal, and any on an element, but not those behind its hull of competing phases."]}}